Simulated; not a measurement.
{"formula": "Rb2AgAuCl6", "space_group": "I4/mmm", "property": "Mössbauer parameters", "of": {"nucleus": "197Au"}, "method": {"name": "r²SCAN+rVV10", "program": "dft", "known_error": "Those of linear gold(I) were 11 to 38% too small, and those of square-planar gold(III) up to 1.9 mm/s off, most of all where the measured one is near zero."}, "notes": ["Spin–orbit coupling is left out, which can move the gradients at and beside Au. In our tests it moved some heavy elements' by next to nothing, and Bi's in Bi₂Se₃ by over half.", "The remaining notes are on the crystal's structure and ground state.", "r²SCAN+rVV10 puts Cu's and Ag's filled d levels too high, so such a compound's gap is typically 1 to 2 eV too narrow, and can close."], "structure": {"cell": {"a": 7.106, "c": 10.839}, "sites": [["Rb", "4d", 0, 0.5, 0.25], ["Ag", "2a", 0, 0, 0], ["Au", "2b", 0, 0, 0.5], ["Cl", "4e", 0, 0, 0.2226], ["Cl", "8h", 0.2669, 0.2669, 0]], "relaxed_in": "r²SCAN+rVV10", "starting_structure": "a calculated one from the Open Quantum Materials Database"}, "values": {"sites": {"Au": {"isomer_shift_mm_per_s": null, "quadrupole_splitting_mm_per_s": -0.61, "Vzz_1e21_V_per_m2": -5.8, "asymmetry": 0, "Vzz_axis": "along c"}}}, "ground_state": {"method": "r²SCAN+rVV10", "program": "dft", "energy_above_hull_meV_per_atom": 0, "magnetic_order": "none"}, "notes_on_the_results": {"notes": ["The parameters are for atoms at rest. Velocities are for the γ ray of 77.3 keV. The splitting has the sign of eQVzz, for the ground level's tabulated quadrupole moment Q of +547 mb (Stone, IAEA, INDC(NDS)-0833, 2021).", "At Au the isomer shift comes out as −0.89 mm/s.", "By Löwdin's projections in the DFT code, Au's d orbitals hold 9.33 electrons, and dxy + dx²−y² − (dxz + dyz)/2 − dz² is −0.50, with z along the axis of Vzz. These counts move charge from anions to cations, so they compare only between sites with like neighbours, and to about 0.03 electron. A positive imbalance makes Vzz more positive, but uneven p orbitals, which aren't counted, often outweigh it.", "The isomer shift is against a source in Pt, from the density at the nucleus by a straight line that is fitted to the measured shifts of 12 sites. It misses those by nearly a fifth of their range, so the shift isn't given as a value."]}, "run_times": {"this_property": ["r²SCAN+rVV10 single point with electric field gradients (10 atoms, 144 k-points): 19 s on 4 vCPUs (Intel Xeon).", "r²SCAN+rVV10 single point (10 atoms, 144 k-points): 24 s on 4 vCPUs (Intel Xeon).", "Together these used 2.9 vCPU-minutes."]}}